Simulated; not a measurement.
{"formula": "NiCu", "space_group": "R-3m", "property": "magnetic ground state among collinear orders", "method": {"name": "r²SCAN", "program": "dft", "known_error": "On metals of V to Ni other than oxides and halides in our tests, it told rightly whether a magnet has a net moment or is an antiferromagnet in 82 of 96, made strong magnets' net moments 14% too large on average, and gave moments to 13 of 22 that have no magnetic order. Its competing phases and elements may have used one too. Put on one zero, their energies agreed within 0.13 meV per atom in nine of ten, but about one magnetic run in fifty ended in another state."}, "notes": ["The moments are spins alone, and a site's is that within a sphere whose radius is about 0.4 of its atom's shortest bond.", "r²SCAN can give a metal moments that are too large, or that the real one lacks, and can choose the wrong order."], "caution": "Some of these results are doubtful; see the notes after them.", "structure": {"cell": {"a": 2.488, "c": 24.491}, "sites": [["Ni", "6c", 0, 0, 0.1265], ["Cu", "6c", 0, 0, 0.376]], "relaxed_in": "r²SCAN", "starting_structure": "a calculated one from the Alexandria database"}, "values": {"magnetic_order": "antiferromagnetic", "kind_of_order_is_decided_in_this_method": false, "net_moment_μB_per_formula_unit": 0.0, "site_moments_μB": {"Ni": [0.7, -0.7]}, "list_of_orders": [{"order": "the ground state's order (spins opposed in none of the Ni–Ni pairs at 2.44 Å and all at 6.20 Å)", "energy_meV_per_magnetic_atom": -3.3}, {"order": "parallel spins", "energy_meV_per_magnetic_atom": 0}, {"order": "spins opposed in all of the Ni–Ni pairs at 2.44 Å and all at 6.20 Å (0.5 μB on Ni)", "energy_meV_per_magnetic_atom": 29}, {"order": "spins opposed in all of the Ni–Ni pairs at 2.44 Å and none at 6.20 Å (0.5 μB on Ni)", "energy_meV_per_magnetic_atom": 30}]}, "ground_state": {"method": "r²SCAN", "program": "dft", "energy_above_hull_meV_per_atom": 30}, "notes_on_the_results": {"notes": ["By their coarse meshes of k-points, the list's energies can be several meV off.", "The magnetic order is undecided, since the lowest states are too close to rank with confidence. One of them has a net moment of 0.6 μB per formula unit, and the values are for another. Spins are parallel out to 6.07 Å, and opposed in all of the Ni–Ni pairs at 6.20 Å and in none at 6.56 Å. The spins form (001) layers 2.0 to 6.2 Å apart, two up and two down.", "This is the lowest state found from 12 collinear starts. The list's distances and energies, per Ni, are from rougher runs with fewer k-points, on the structure relaxed from parallel spins. With the full k-points, and relaxed only where that promised a gain, this state lies 0.4 meV per Ni below parallel spins. Relaxing this order promised next to no gain, so its structure is the one to which the parallel start relaxed. The list leaves out further states, from +36 up."]}}